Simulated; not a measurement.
{"formula": "NiCuP", "space_group": "F-43m", "property": "optical response and colour of a metal", "method": {"name": "r²SCAN", "program": "dft", "known_error": "In our tests on 21 metals, its reflectance near 633 nm missed the measured one by 4 percentage points in the median, but by 19 to 28 in copper, TiN and AuAl₂, and in an earlier test by 38 in VN."}, "notes": ["The spectrum is that of independent particles, without local fields or spin–orbit coupling. The free electrons' damping isn't calculated, but taken as 0.1 eV. The transitions between bands are smeared by 0.1 eV, and their lifetimes, which would smooth peaks and dips, are left out.", "A reflectance is a flat surface's at normal incidence, and the colour is that of its mirror reflection in daylight. They and ε are means over polarisations. The film is free-standing and has that mean ε, and the sunlight is AM1.5G. The sphere is far smaller than the wavelength, and a value for a range is a mean over photon energy. The dip is the lowest clear local minimum from 390 to 750 nm, and its place is only rough.", "r²SCAN puts the filled d bands of Cu too high, so any transitions from them begin too low, in a true metal by some tenths of an eV.", "The lowest plasmon is taken as the first energy at which ε₁ rises through zero with an ε₂ under 2, or under 5 if that zero is sharp. The strongest peak of energy loss can lie far higher. Over 8 eV ε₁ often grazes zero, so the plasmon can be many eV wide, and another zero could have counted. Its energy hasn't been tested against measurement."], "structure": {"cell": {"a": 5.316}, "sites": [["Ni", "4a", 0, 0, 0], ["Cu", "4b", 0.5, 0.5, 0.5], ["P", "4c", 0.25, 0.25, 0.25]], "relaxed_in": "r²SCAN", "starting_structure": "a calculated one from the Alexandria database"}, "values": {"unscreened_plasma_energy_of_free_electrons_eV": 7.39, "lowest_plasmon_eV": 20.13, "interband_onset_eV": null, "reflectance_percent": {"450 nm": 30, "550 nm": 33, "633 nm": 52, "650 nm": 58}, "permittivity_at_633_nm": {"ε1": -3.6, "ε2": 4.7}, "dip_in_reflectance": {"wavelength_nm": 460, "reflectance_percent": 30}, "interband_ε2": {"0.5 eV": 22, "0.75 eV": 5.8, "1 eV": 3.0, "1.25 eV": 1.5, "1.5 eV": 2.0, "2 eV": 4.1, "3 eV": 8.8, "5 eV": 6.1}, "plasmonic_quality_−ε1/ε2_at_633_nm": 0.76, "colour_CIELAB": {"L*": 67, "a*": 10, "b*": 7, "C*": 12}, "sunlight_absorbed_by_an_opaque_piece_percent": 33, "daylight_through_a_10_nm_film_percent": 56, "absorption_of_a_small_sphere_in_water_um2_per_um3": {"400 to 700 nm": 29, "700 to 1350 nm": 5.2}, "mean_interband_ε2_from_800_to_2500_nm": 4.7}, "ground_state": {"method": "r²SCAN", "program": "dft", "energy_above_hull_meV_per_atom": 52, "magnetic_order": "none"}, "notes_on_the_results": {"notes": ["The mean ε₁ first rises through zero at 2.20 eV, but with an ε₂ of 5.8 that is too damped to count as a plasmon. The lowest zero that is sharp, or has little loss, is the plasmon at 20.13 eV.", "Up to 8 eV, the mean ε₂ of the transitions between bands has local peaks of 9.1 at 3.1 eV, 14 at 4.2 eV and 6.8 at 6.9 eV. It is already over 1 at 0.3 eV, the lowest energy that is looked at, so no onset is given. A clear window, in which it stays under 1 just above the plasmon, is looked for only where the plasmon lies under 5 eV.", "Between 0.5 and 5 eV, a small sphere of it in water absorbs with its most prominent peak at 1.97 eV, where its cross-section for each volume is 45 μm² per μm³ and ε is −3.4 + 4.7i. By 5 eV that cross-section has risen further, to 77. The sphere's plasmon needs ε₁ near −3.5 and a small ε₂."]}, "run_times": {"this_property": ["r²SCAN single point with independent-particle optics (3 atoms, 12×12×12 k-mesh, 40 bands, k·p interpolation between the k-points): 32 s on 4 vCPUs (Intel Xeon)."]}}